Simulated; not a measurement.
{"formula": "Sc4Co2RuGa", "space_group": "R-3m", "property": "magnetocrystalline anisotropy and orbital moments", "method": {"name": "r²SCAN with spin–orbit coupling, in the projected form, by second variation, summed by tetrahedra", "program": "dft", "known_error": "On 20 ferromagnetic metals in our tests, given their measured structures and orders, it had the measured easy direction for 16 and the anisotropy constant within a factor of two for 10, but another order can reverse its sign. r²SCAN has no unique form for spins that can tilt. On 60 random magnets with small cells, in the DFT code but with smearing, older PAW data and coarser k-meshes, the spin–orbit part in its multicollinear form, which we trust less, differed from the projected form's by a median of 21%, and had the other sign for 6. In the projected form, second variation came within 10% of self-consistent runs for 56 of the 58 of those that had both."}, "notes": ["The anisotropy is for 0 K, and includes the dipolar energy. We haven't tested the orbital moments against measurements.", "An element's sites are numbered as they come in the structure.", "The remaining notes are on the crystal's structure and ground state.", "r²SCAN puts the magnetic metals Cr, Fe and Co too low in energy beside many of their compounds, so one that has been made can seem unstable, most of all where that element is among its competing phases.", "r²SCAN can give a metal moments that are too large, or that the real one lacks, and can choose the wrong order."], "caution": "The crystal's structure or ground state is in some doubt; see the notes after the results.", "values": {"anisotropy_constant_MJ_per_m3": 0.1, "anisotropy_energy_meV_per_magnetic_atom": 0.044, "easy_axis": "[0.50 1 0.20]", "hard_axis": "[0.50 1 −0.16]", "direction_is_clear_of_the_k_point_error": true, "orbital_moments_μB": {"spins along [0.50 1 0.20]": {"Sc1": -0.004, "Sc2": 0.002, "Co": 0.056, "Ru": 0.004}, "spins along a": {"Sc1": -0.001, "Sc2": -0.002, "Co": 0.056, "Ru": 0.003}}}, "structure": {"cell": {"a": 4.555, "c": 22.362}, "sites": [["Sc", "6c", 0, 0, 0.1201], ["Sc", "6c", 0, 0, 0.3712], ["Co", "6c", 0, 0, 0.2487], ["Ru", "3a", 0, 0, 0], ["Ga", "3b", 0, 0, 0.5]], "relaxed_in": "r²SCAN", "starting_structure": "a calculated one from the Alexandria database"}, "ground_state": {"method": "r²SCAN", "program": "dft", "energy_above_hull_meV_per_atom": 14, "magnetic_order": "antiferromagnetic"}, "notes_on_the_results": {"notes": ["In the calculated order, spins are opposed in 1/3 of the Co–Co pairs at 4.52 Å and in 2/3 at 4.56 Å. The real crystal's pattern can be another.", "Spin–orbit coupling is added to the collinear state by second variation. In r²SCAN the spin moments within atomic spheres are Sc1 ±0.07, Co ±1.49, Ru ±0.13 μB.", "The easiest direction is [0.50 1 0.20]. Spins along a cost 0.044 meV per magnetic atom more, and along [0.50 1 −0.16], the hardest, 0.375. The barrier between the first two is K = 0.104 MJ/m³, to within about 0.012 from the k-points and how they are summed. The order has less symmetry than the crystal, and this is for the domain whose spins are reversed by the shortest step along [110] and kept by that along a.", "In meV per magnetic atom, the energy along a less that along [0.50 1 0.20] is made of +0.055 from spin–orbit coupling in second variation with smearing, −0.010 from removing the smearing and −0.001 from the dipolar fields between the atoms (without a sample's shape). Half the change in each element's spin–orbit energy is Sc −0.020, Co +0.023, Ru +0.048, Ga +0.002. That splits what two elements cause together equally between them, and would add up to the first part if second order were exact.", "Orbital moments are means over a site's atoms, projected on orthogonalised (Löwdin) atomic orbitals, in second variation, and positive where parallel to the atom's spin.", "The dipolar part is summed over the spin density of the run without spin–orbit coupling. It leaves out each atom's field on itself, taking an atom to be all the points that lie nearest to it. With touching spheres as the atoms, it would be −0.002 meV per magnetic atom, in place of −0.001.", "In its projected form, r²SCAN sees the spin density only along the direction that is being tested, so a tilt of the spins away from that direction has no exchange field.", "The finest k-mesh has 1,024 points. The directions' energies are summed on it by tetrahedra, which have no smearing but converge more slowly with the k-mesh. The density, the spin and orbital moments and the elements' shares have a Gaussian smearing of 0.1 eV. The PAW data and the cutoff, of 561 eV, are the defaults of the DFT code.", "The remaining notes are on the crystal's structure and ground state.", "In its magnetic order, a distortion shifts atoms by up to 0.02 Å, which is averaged out in the structure that is given."]}, "run_times": {"this_property": ["r²SCAN single point (16 atoms, 128 k-points, spin-polarised): 47 s on 8 vCPUs (Intel Xeon).", "NumPy and SciPy, dipolar sum over the spin density: 9 s on 8 vCPUs (Intel Xeon).", "r²SCAN single point with force-theorem magnetic anisotropy, continued from the converged state, 2 runs (16 atoms, 128 k-points, spin-polarised): 3.0 min and 12 min (1,024-point k-mesh for the non-self-consistent bands) on 8 vCPUs (Intel Xeon).", "Together these used 2.2 vCPU-hours."]}}